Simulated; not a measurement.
{"series": "Crystals of M(PEt3)Cl3 (PEt3 is CCP(CC)CC)", "what_changes": "the metal M, or the crystal's form", "about": "These values are gathered from the members' own records, and the series may have further members that aren't given here. A pair of members is compared in the methods that have both. The methods disagree on it if two put it in opposite orders, each by more than any stated margin, and it's otherwise too close to tell if one is within that margin. Signs are counted likewise. A percentage is null where the mean size is within the margin. Agreement between methods doesn't show that they're right.", "quantities": [{"quantity": "the static energy of sublimation, in kJ/mol", "methods_and_checks": ["Plane-wave PAW DFT in VASP 6.6.1, at 520 eV, without spin–orbit coupling. rev-vdW-DF2 relaxed the crystal, with its cell and in its starting symmetry unless a mode at Γ proved clearly unstable, and the free molecule. r²SCAN-D4, r²SCAN+rVV10 and, in all but the dearest crystals, PBE0-D4 are single points on those structures. The compound is taken to stay this crystal and to evaporate whole: melting, other crystal forms, the loss of a ligand and decomposition weren't calculated, so a value doesn't show that it can be sublimed. In a check against measurements, rev-vdW-DF2 met our marks for enthalpies and temperatures, but missed our mark for changes between like compounds. They're mostly halides, carbonyls, cyclopentadienyls and β-diketonates, with no amide or alkoxide. Some vibrations, single points and gases' shapes were redone after its first scores. On 69 measured crystals the enthalpy's mean error was 13% in rev-vdW-DF2, 13% in r²SCAN-D4, 19% in r²SCAN+rVV10 and 11% in PBE0-D4, with biases of +8%, +3%, +17% and +3%. Part of that is the measurements', as two of one compound differ by 13% on average, in the 39 that have several. In rev-vdW-DF2 the change between 92 like pairs was off by 14 kJ/mol (81% of its mean size), with the right sign in 40 of the 53 changes of 10 kJ/mol or more. On 29, the kelvins at which a measured pressure is reached were off by 8%, 12%, 8% and 12%, in that order of methods, and the pressures by a mean 1.0, 1.6, 1.0 and 1.7 powers of ten. For the 16 metal-organics, hypothetical packings included, log10 of the calculated pressure over the measured one averaged +1.2, +1.9, +0.1 and +2.4, and 9 M(acac)3's entropies of sublimation were 12 to 20% too high, which r²SCAN+rVV10's high enthalpies offset. Hypothetical packings were off by 24% in 25 enthalpies and 15% in 6 temperatures, in rev-vdW-DF2. The worst temperature, ZrBr4's, was off by -44%."], "members": [{"member": "Al(PEt3)Cl3 in P2_1/c, hypothetical, packed as its analogue in COD 4318452", "rev-vdW-DF2": 113.9, "r²SCAN-D4": 102.6, "r²SCAN+rVV10": 112.5, "PBE0-D4": 105.8}, {"member": "Ga(PEt3)Cl3 in P2_1/c, COD 4318452", "rev-vdW-DF2": 124.1, "r²SCAN-D4": 116.0, "r²SCAN+rVV10": 125.0, "PBE0-D4": 119.6}], "agreement": {"margin": 2.0, "all methods": {"on_each_member's_sign": {"agree": 2, "disagree": 0}, "on_each_pair's_order": {"agree": 1, "disagree": 0}}, "r²SCAN-D4 against rev-vdW-DF2": {"on_each_member's_sign": {"agree": 2, "disagree": 0}, "on_each_pair's_order": {"agree": 1, "disagree": 0}, "mean_difference": -9.7, "mean_absolute_difference_as_percent_of_the_mean_size": 8.2, "mean_absolute_difference_in_changes_between_members_as_percent_of_their_mean_size": 31.4}, "r²SCAN+rVV10 against rev-vdW-DF2": {"on_each_member's_sign": {"agree": 2, "disagree": 0}, "on_each_pair's_order": {"agree": 1, "disagree": 0}, "mean_difference": -0.25, "mean_absolute_difference_as_percent_of_the_mean_size": 1.0, "mean_absolute_difference_in_changes_between_members_as_percent_of_their_mean_size": 22.5}, "PBE0-D4 against rev-vdW-DF2": {"on_each_member's_sign": {"agree": 2, "disagree": 0}, "on_each_pair's_order": {"agree": 1, "disagree": 0}, "mean_difference": -6.3, "mean_absolute_difference_as_percent_of_the_mean_size": 5.3, "mean_absolute_difference_in_changes_between_members_as_percent_of_their_mean_size": 35.3}}}]}